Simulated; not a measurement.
{"formula": "BaSi(AsO4)2", "space_group": "C2/m", "property": "Seebeck coefficient against doping and temperature", "of": {"carriers": "electrons"}, "method": {"name": "Boltzmann equation at a constant relaxation time, on r²SCAN's bands with spin–orbit coupling", "program": "The DFT code and BoltzTraP2 26.3.1", "known_error": "In our only tests with gaps over 1 eV in r²SCAN, on three oxides and TiCoSb, whose gaps reach 2.2 eV, it fell short of all 14 measured coefficients, typically by a third."}, "notes": ["BoltzTraP2 interpolated the bands from 292 k-points that symmetry leaves distinct, and misses further points near the edges by about 1 meV.", "Each mass is that of one parabolic band with as many electrons and the same conductivity or Seebeck coefficient.", "The values without an axis are for grains of all orientations side by side. In so low a symmetry the axes are the conductivity's principal ones, which are found anew at each doping and temperature.", "While one sign of carrier conducts, the coefficient depends on how the relaxation time changes with energy, and not on its length. The second set of values has scattering in proportion to the density of states, which in doped crystals missed measurements by more, nearly always falling short, and sometimes had the wrong sign.", "The highest power factor is sought among the dopings of 10¹⁷ to 10²¹ per cm³ that give the coefficient the carriers' own sign, and leave the Fermi level within 0.5 eV of the gap.", "Doping only moves the Fermi level in the static crystal's bands, which is crude at 10²¹ per cm³. Phonon drag and polarons are left out, and whether the crystal can be so doped or so heated isn't calculated.", "The remaining notes are on the crystal's structure and ground state.", "The gap in r²SCAN is typically 20 to 30% too narrow, by our tests."], "caution": "Some of these results are doubtful; see the notes after them.", "values": {"net_doping_per_cm3": [1e+18, 1e+19, 1e+20, 1e+21], "seebeck_coefficient_microvolt_per_K": {"300 K": [-400, -210, -67, null], "600 K": [-491, -296, -123, null], "900 K": [-545, -348, -165, null]}, "seebeck_coefficient_with_scattering_by_density_of_states_microvolt_per_K": {"300 K": [-350, -166, -42, null], "600 K": [-440, -247, -83, null], "900 K": [-492, -296, -118, null]}, "seebeck_coefficient_by_axis_microvolt_per_K": {"best conducting": {"300 K": [-400, -210, -67, null], "600 K": [-491, -296, -123, null], "900 K": [-546, -349, -166, null]}, "second": {"300 K": [-400, -210, -67, null], "600 K": [-491, -296, -123, null], "900 K": [-545, -348, -165, null]}, "third": {"300 K": [-400, -210, -67, null], "600 K": [-490, -295, -122, null], "900 K": [-544, -347, -163, null]}}, "conductivity_over_relaxation_time_1e18_per_ohm_m_s": {"300 K": [0.057, 0.57, 5.4, null], "600 K": [0.055, 0.55, 5.2, null], "900 K": [0.053, 0.52, 5.0, null]}, "conductivity_over_relaxation_time_by_axis_1e18_per_ohm_m_s": {"best conducting": {"300 K": [0.067, 0.66, 6.2, null], "600 K": [0.064, 0.64, 6.1, null], "900 K": [0.062, 0.61, 5.9, null]}, "second": {"300 K": [0.055, 0.54, 5.1, null], "600 K": [0.053, 0.52, 5.0, null], "900 K": [0.05, 0.5, 4.8, null]}, "third": {"300 K": [0.05, 0.5, 4.7, null], "600 K": [0.048, 0.48, 4.6, null], "900 K": [0.046, 0.46, 4.4, null]}}, "fermi_level_above_the_conduction_band_bottom_eV": {"300 K": [-0.05, 0.02, 0.15, null], "600 K": [-0.17, -0.04, 0.14, null], "900 K": [-0.3, -0.12, 0.11, null]}, "conductivity_mass_in_electron_masses": {"300 K": [0.49, 0.5, 0.53, null], "600 K": [0.51, 0.52, 0.54, null], "900 K": [0.53, 0.54, 0.56, null]}, "seebeck_mass_in_electron_masses": {"300 K": [0.48, 0.49, 0.5, null], "600 K": [0.49, 0.49, 0.5, null], "900 K": [0.5, 0.5, 0.5, null]}, "highest_power_factor_over_relaxation_time_1e10_W_per_m_K2_s": {"300 K": 2.9, "600 K": 7.9, "900 K": 14}, "doping_at_that_power_factor_per_cm3": {"300 K": 3e+19, "600 K": 8e+19, "900 K": 1e+20}, "seebeck_coefficient_at_that_power_factor_microvolt_per_K": {"300 K": -130, "600 K": -135, "900 K": -139}, "gap_of_these_bands_eV": 4.38}, "structure": {"cell": {"a": 8.02, "b": 5.197, "c": 7.739, "beta": 94.76}, "sites": [["Ba", "2a", 0, 0, 0], ["Si", "2c", 0, 0, 0.5], ["As", "4i", 0.3687, 0, 0.6878], ["O", "4i", 0.2176, 0, 0.5252], ["O", "4i", 0.3178, 0, 0.8915], ["O", "8j", -0.0062, 0.2377, 0.668]], "relaxed_in": "r²SCAN", "starting_structure": "a calculated one from the Open Quantum Materials Database"}, "ground_state": {"method": "r²SCAN", "program": "dft", "energy_above_hull_meV_per_atom": 42, "magnetic_order": "none"}, "notes_on_the_results": {"notes": ["The bands have a gap of 4.38 eV, against a gap of 4.38 eV without spin–orbit coupling.", "Within 0.3 eV of their bottom, the conduction bands have minima at Γ (one valley).", "A null Seebeck coefficient at one doping is where the Fermi level would lie over 0.5 eV beyond the gap, which wasn't calculated."]}, "run_times": {"this_property": ["r²SCAN+SOC single point with band energies, 3 runs (12 atoms, 64 k-points): from 18 s (bands at 64 k-points) to 41 s (bands at 190 k-points) on 16 vCPUs (Intel Xeon), summing to 89 s.", "BoltzTraP2, band interpolation and Boltzmann transport (12 atoms, 9 bands, 292 irreducible k-points): 5 s on 4 vCPUs (Intel Xeon).", "BoltzTraP2, band interpolation and search for valleys (12 atoms, 9 bands, 292 irreducible k-points): 3 s on 4 vCPUs (Intel Xeon).", "Together these used 24 vCPU-minutes."]}}